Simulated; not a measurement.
{"formula": "Y5Cu", "space_group": "C2/m", "property": "magnetic ground state among collinear orders", "method": {"name": "r²SCAN", "program": "dft", "known_error": "On metals with no moment on V to Ni or in an f shell in our tests, it told rightly whether a magnet has a net moment or is an antiferromagnet in 4 of 7, gave moments to 7 of 18 that have no magnetic order, and made weak magnets' moments several times too large. Its competing phases and elements may have used any of our builds. Put on one zero, their energies agreed within 0.13 meV per atom in nine of ten, but about one magnetic run in fifty ended in another state."}, "notes": ["The moments are spins alone, and a site's is that within a sphere whose radius is about 0.4 of its atom's shortest bond.", "A label such as Y1 counts that element's sites, in the structure's order."], "caution": "Some of these results are doubtful; see the notes after them.", "structure": {"cell": {"a": 12.274, "b": 3.611, "c": 8.582, "beta": 112.52}, "sites": [["Y", "2a", 0, 0, 0], ["Y", "4i", 0.3305, 0, 0.2087], ["Y", "4i", 0.3683, 0, 0.6307], ["Cu", "2c", 0, 0, 0.5]], "relaxed_in": "r²SCAN", "starting_structure": "a calculated one from the Alexandria database"}, "values": {"magnetic_order": "antiferromagnetic", "kind_of_order_is_decided_in_this_method": true, "net_moment_μB_per_formula_unit": 0.0, "site_moments_μB": {"Y1": [0.12, -0.12], "Y2": [0.14, -0.14, 0.03, -0.03], "Y3": [0.15, -0.15, 0.1, -0.1]}, "list_of_orders": [{"order": "the ground state's order (spins opposed in half of the Y1–Y1 pairs at 6.38 Å and none at 8.60 Å)", "energy_meV_per_magnetic_atom": -7.5}, {"order": "parallel spins (0.5 μB on Y)", "energy_meV_per_magnetic_atom": 0}, {"order": "spins opposed in all of the Y1–Y1 pairs at 6.38 Å and none at 8.60 Å (0.3 μB on Y)", "energy_meV_per_magnetic_atom": 3.6}, {"order": "spins opposed in all of the Y1–Y1 pairs at 6.38 Å and all at 8.60 Å", "energy_meV_per_magnetic_atom": 6.2}]}, "ground_state": {"method": "r²SCAN", "program": "dft", "energy_above_hull_meV_per_atom": 67}, "notes_on_the_results": {"notes": ["By their coarse meshes of k-points, the list's energies can be several meV off.", "Spins are opposed in all of the Y2–Y3 pairs at 3.42 Å and in all of the Y3–Y3 pairs at 3.43 Å. DFT often gives a metal weak moments that the real one lacks, so this one's may not be real.", "This is the lowest state found from nine collinear starts. The list's distances and energies, per magnetic atom, are from rougher runs with fewer k-points, on the structure relaxed from parallel spins. With the two compared states relaxed and with the full k-points, this state lies 9.0 meV per magnetic atom below parallel spins. The list leaves out the state without moments, which lies at +9.3. The atoms that count as magnetic here are 4/5 of the Y.", "In its magnetic order, a distortion shifts atoms by up to 0.03 Å, which is averaged out in the structure that is given."]}}